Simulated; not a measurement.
{"material": "A free film of tetragonal (P4₂/nmc) ZrO2 with (101) faces, 5 layers of cations thick, with its lattice free, bare", "series": ["A free film of tetragonal (P4₂/nmc) ZrO2 with (101) faces, 5 layers of cations thick, bare. What changes is the strain.", "A free film of a compound in the phase tetragonal (P4₂/nmc) with (101) faces, 5 layers of cations thick, with its lattice free, bare. What changes is the compound.", "A free film of ZrO2 with faces that come from the fluorite cube's {111}, 5 layers of cations thick, with its lattice free, bare. What changes is the phase and its face.", "A free film of tetragonal (P4₂/nmc) ZrO2 with (101) faces, with its lattice free, bare. What changes is the thickness."], "method": "Plane-wave PAW DFT in VASP 6.6.1, with static nuclei and a 600 eV cutoff, on a neutral periodic film of Zr20O40 with 14 Å of vacuum and a dipole correction. It was cut from the crystal's r²SCAN+rVV10 structure (indexed on a cell of 3.595, 3.595 and 5.204 Å at 90.0°, 90.0° and 90.0°), with a face of 7.189 × 7.275 Å at 60.4°. Energies are on a 1×2 k-mesh that is shifted off Γ. Levels are on a 2×2 one with Γ, which can miss a band's edge, and so are HSE06's energies, as differences from r²SCAN+rVV10's. One-shot HSE06 is HSE06's energy and levels on r²SCAN+rVV10's orbitals, without self-consistency. There is no vibrational energy, substrate or electrode. It began as the film that was found at that lattice with the help of the learned potential PET-MAD, whose search is in its own record, and r²SCAN+rVV10 then relaxed its atoms and its face's cell, with steps from PET-MAD. Areas are those before that, and its bonds are compared with the crystal's with that strain undone. Every atom was free, with no symmetry. The other functionals' values are single points on that structure and on its crystal's. By our own marks, a film keeps its phase if at most a twentieth of its middle layers' bonds break, as few are new, and as vectors they lie within 0.3 Å of the crystal's on average, and keep 40% of the differences between their lengths. A bond that moves by over 1.2 Å counts as broken.", "known_errors": ["r²SCAN+rVV10's bare surface energies, as means over Wulff shapes, against 17 measured on oxides, nearly all by calorimetry on powders: 28% off on average (our mark is 25%), and 7 are too large in size; the changes between them are 79% off (mark 50%), and 37 of 49 go the right way. This missed our marks. The measurements disagree too: monoclinic ZrO2 has 3.45 J/m² by its heat of solution (Radha et al., 2009), and 1.93 by that of adsorbing water (Drazin and Castro, 2015).", "r²SCAN+rVV10's shifts of the outer atoms, against 18 from diffraction on TiO2, Al2O3, MgO and ZnO: 64% off on average (our mark is 40%), and 12 are too large in size; 16 of 18 have the right sign. This missed our marks.", "The crystals' ionisation energies in HSE06, one-shot or self-consistent, against 9 from photoemission on oxides and GaN: 7% off on average (our mark is 10%), and 3 are too large in size; the changes between them are 71% off (mark 50%), and 24 of 27 go the right way. This missed our marks.", "A search with twice the effort, from another seed, found a lower form, by over 0.02 J/m², in 0 of 40 bare films that keep their phase. The largest gain was 0.00 J/m², or 0% of their mean surface energy.", "The records give the forms so found, but a film with no such start may have missed as much.", "In PBEsol, Quantum ESPRESSO's energies for each area differ from VASP's by 1.1% on average, in 82 of our bare films.", "On average over the 319 of our bare ZrO2 films that had both, one-shot HSE06 differs from self-consistent HSE06 by 0.2% in the energy for each area, +0.05 eV (+0.6%) in the ionisation energy and +0.12 eV (+2.4%) in the gap."], "thickness_at_the_crystal's_density_nm": 1.48, "energies": {"about": "The film's energy over that of its crystal, for the area of its two faces, so it's their mean.", "surface_energy_J_per_m2": {"r²SCAN+rVV10": 1.318, "r²SCAN": 1.126, "PBEsol": 1.025, "LDA": 1.157, "one-shot HSE06": 1.002, "spread_as_percent_of_the_main_value": 24}, "the_compound's_usual_phase": "monoclinic (P2₁/c)", "the_film's_energy_over_that_phase's_crystal_meV_per_cation": {"r²SCAN+rVV10": 434.9, "r²SCAN": 399.4, "PBEsol": 369.7, "LDA": 383.2, "one-shot HSE06": 380.9}, "its_own_crystal's_part_of_that_meV_per_cation": {"r²SCAN+rVV10": 60.9, "r²SCAN": 79.8, "PBEsol": 78.7, "LDA": 54.7, "one-shot HSE06": 96.6}}, "r²SCAN+rVV10_stress": {"principal_strains_percent": [-2.32, -3.47], "energy_gained_by_freeing_the_lattice_meV_per_cation": 40.7}, "levels_eV": {"the_top's_vacuum_over_the_bottom's": {"r²SCAN+rVV10": 0.0, "r²SCAN": 0.0, "PBEsol": 0.0, "LDA": 0.0}, "about_the_edges": "Against the vacuum beside each face. The film's own edges are its last filled and first empty levels, wherever in the film they lie. The crystal's edges are those of the bulk, placed by the mean potential at the middle layers' cations, so they leave out surface states and confinement.", "the_film's_own_edges": {"r²SCAN+rVV10": {"top": {"ionisation_energy": 7.44, "electron_affinity": 3.11}, "bottom": {"ionisation_energy": 7.44, "electron_affinity": 3.11}, "gap": 4.33}, "one-shot HSE06": {"top": {"ionisation_energy": 8.18, "electron_affinity": 2.63}, "bottom": {"ionisation_energy": 8.18, "electron_affinity": 2.63}, "gap": 5.55}}, "the_crystal's_edges": {"r²SCAN+rVV10": {"top": {"ionisation_energy": 7.73, "electron_affinity": 3.14}, "bottom": {"ionisation_energy": 7.73, "electron_affinity": 3.14}, "gap": 4.59}, "one-shot HSE06": {"top": {"ionisation_energy": 8.44, "electron_affinity": 2.65}, "bottom": {"ionisation_energy": 8.44, "electron_affinity": 2.65}, "gap": 5.79}}}, "r²SCAN+rVV10_structure": {"about": "Coordinations are Hoppe's effective ones, with their weighted bond lengths. An anion's charge is Bader's, with its hydrogens'. A face's anions are those down to 1.2 Å under its outer layer of cations.", "space_group_within_0.05_A": "P2_1/m", "its_cut_leaves_two_like_faces": true, "the_crystal": {"coordination": 6.7, "bond_A": 2.156, "bader_charge_e": 2.69, "anions": ["8 O on 4 cations at 2.23 Å, -1.34 e"]}, "layers_of_cations_from_the_top": {"coordination": [6.5, 7.2, 7.0, 7.2, 6.5], "bond_A": [2.167, 2.159, 2.156, 2.159, 2.167], "bader_charge_e": [2.68, 2.7, 2.69, 2.69, 2.68]}, "spacings_between_them_A": [3.006, 3.069, 3.069, 3.007], "their_changes_from_the_crystal's_percent": [1.6, 3.8, 3.8, 1.7], "each_face's_anions_and_any_foreign_ones_inside": {"top": ["4 O on 3 cations at 2.20 Å, -1.34 e", "4 O on 4 cations at 2.19 Å, -1.34 e"], "bottom": ["4 O on 3 cations at 2.20 Å, -1.34 e", "4 O on 4 cations at 2.19 Å, -1.34 e"]}, "cell_A": [[7.023, 0.002, 0.0], [3.513, 6.106, 0.0], [0.0, 0.0, 27.9]], "fractional_positions": {"O": "0.4443 0.6127 0.7500; 0.9443 0.6127 0.7500; 0.9625 0.0754 0.7448; 0.4625 0.0754 0.7448; 0.1090 0.2822 0.6934; 0.6090 0.2822 0.6934; 0.6326 0.7357 0.6862; 0.1326 0.7357 0.6862; 0.7765 0.9475 0.6418; 0.2765 0.9475 0.6418; 0.3025 0.3952 0.6343; 0.8025 0.3952 0.6343; 0.4449 0.6107 0.5868; 0.9449 0.6107 0.5868; 0.9715 0.0577 0.5776; 0.4715 0.0577 0.5776; 0.1123 0.2758 0.5326; 0.6123 0.2758 0.5326; 0.6416 0.7172 0.5231; 0.1416 0.7173 0.5231; 0.7817 0.9372 0.4769; 0.2817 0.9372 0.4769; 0.3110 0.3786 0.4674; 0.8110 0.3786 0.4674; 0.4518 0.5968 0.4224; 0.9518 0.5968 0.4224; 0.9784 0.0437 0.4132; 0.4784 0.0437 0.4132; 0.1206 0.2593 0.3657; 0.6206 0.2593 0.3657; 0.6468 0.7069 0.3582; 0.1468 0.7069 0.3582; 0.2907 0.9188 0.3138; 0.7906 0.9188 0.3138; 0.3141 0.3722 0.3066; 0.8141 0.3722 0.3066; 0.4606 0.5791 0.2552; 0.9606 0.5791 0.2552; 0.4791 0.0416 0.2500; 0.9791 0.0416 0.2500", "Zr": "0.2894 0.9215 0.7180; 0.7894 0.9215 0.7180; 0.7868 0.4261 0.7174; 0.2868 0.4261 0.7174; 0.1242 0.7519 0.6113; 0.6242 0.7519 0.6113; 0.1230 0.2541 0.6087; 0.6230 0.2541 0.6087; 0.4624 0.0756 0.5021; 0.9624 0.0756 0.5021; 0.9609 0.5788 0.4979; 0.4609 0.5788 0.4979; 0.8000 0.4004 0.3913; 0.3000 0.4004 0.3913; 0.2990 0.9026 0.3887; 0.7990 0.9026 0.3887; 0.6362 0.2282 0.2826; 0.1362 0.2282 0.2826; 0.1337 0.7330 0.2820; 0.6337 0.7330 0.2820"}}, "run_times": ["a crystal's r²SCAN+rVV10 relaxation in VASP, with steps from PET-MAD, 2 runs (12 atoms): 274 to 305 s each on 16 vCPUs (AMD EPYC).", "a search of the faces with the learned potential PET-MAD, 2 runs (60 atoms): 182 to 395 s each on 16 vCPUs (AMD EPYC, Intel Xeon).", "a film's r²SCAN+rVV10 relaxation in VASP, with steps from PET-MAD, 3 runs (60 atoms): 1,283 to 2,136 s each on 16 vCPUs (AMD EPYC).", "relaxations with the learned potential PET-MAD, 2 runs (60 atoms): 54 to 81 s each on 8 vCPUs (AMD EPYC, Intel Xeon).", "a film's single points in VASP, in r²SCAN+rVV10, r²SCAN, PBEsol and the LDA, with Bader's charges by critic2 (60 atoms): 1,382 s on 16 vCPUs (AMD EPYC).", "a film's one-shot HSE06 single point in VASP, after one in r²SCAN+rVV10 (60 atoms): 1,395 s on 16 vCPUs (AMD EPYC).", "a crystal's single points in VASP, in r²SCAN+rVV10, r²SCAN, PBEsol and the LDA, with Bader's charges by critic2 (12 atoms): 263 s on 8 vCPUs (AMD EPYC).", "a crystal's one-shot HSE06 single point in VASP, after one in r²SCAN+rVV10, 3 runs (12 atoms): 183 to 312 s each on 8 vCPUs (AMD EPYC).", "a crystal's single points in VASP, in r²SCAN+rVV10, r²SCAN, PBEsol and the LDA, with Bader's charges by critic2, 2 runs (12 atoms): 155 to 179 s each on 16 vCPUs (AMD EPYC)."]}